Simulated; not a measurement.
{"formula": "BaSrCaWO6", "space_group": "F-43m", "property": "spin–orbit splittings at the band edges", "method": {"name": "r²SCAN with spin–orbit coupling", "program": "dft", "known_error": "In our tests on 11 semiconductors with no atom heavier than tellurium, r²SCAN's split-off energies were typically 5% under the measured ones (in Carrier and Wei, arXiv:cond-mat/0403409), while its gaps are usually too narrow, and its spin splittings have had only one test against measurement (Sakano et al., arXiv:1205.3005)."}, "notes": ["The bands, and so the gap, were made self-consistent with spin–orbit coupling, with no atom moved.", "The remaining notes are on the crystal's structure and ground state.", "In a wide-gap oxide of Ti, V, Nb, Ta, Mo or W, the gap in r²SCAN is typically 0 to 15% below the measured edge of absorption, by our tests."], "caution": "Some of these results are doubtful; see the notes after them.", "values": {"r²SCAN_gap_without_the_coupling_eV": 3.27, "r²SCAN_gap_with_the_coupling_eV": 3.25, "valence_top_at": "Γ", "conduction_bottom_at": "X", "valence_spin_splitting_meV": 0, "conduction_spin_splitting_meV": 0, "conduction_spin_splitting_coefficient_α_eV_Å": "under 0.05"}, "structure": {"cell": {"a": 8.336}, "sites": [["Ba", "4a", 0, 0, 0], ["Sr", "4b", 0.5, 0.5, 0.5], ["Ca", "4c", 0.25, 0.25, 0.25], ["W", "4d", 0.75, 0.75, 0.75], ["O", "24g", 0.52, 0.25, 0.25]], "relaxed_in": "r²SCAN", "starting_structure": "a calculated one from the Materials Project"}, "ground_state": {"method": "r²SCAN", "program": "dft", "energy_above_hull_meV_per_atom": 38, "magnetic_order": "none"}, "notes_on_the_results": {"notes": ["Without the coupling, the valence edge at Γ is a threefold level. With it, the second pair of levels there lies under 1 meV lower than the first, and the third 18 meV lower. The closest fit to one threefold level has a split-off energy of 18 meV. That doesn't count as a value, since without the coupling another level lies 379 meV lower, and the coupling here may be strong enough to mingle the two.", "Without the coupling, the conduction edge isn't a threefold level that lies clear of the other bands, so it gets no split-off energy.", "Spins at the valence edge: the band's two branches lie within 1 meV of each other. At Γ the level is fourfold, or nearly, so no one linear coefficient describes it.", "Spins at the conduction edge: the band's two branches lie within 1 meV of each other. Near X they have no splitting that is linear in k, or one with a coefficient under 0.05 eV Å. The fit gives about 0.019, which is too small to be resolved here.", "The remaining notes are on the crystal's structure and ground state.", "Another structure of this formula, one from the Materials Project in space group Cm, lies 25 meV per atom below the crystal."]}, "run_times": {"this_property": ["r²SCAN+SOC single point with band energies (10 atoms, 4×4×4 k-mesh, with a search for the band edges over many further k-points): 12 s on 16 vCPUs (AMD EPYC)."]}}